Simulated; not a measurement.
{"formula": "C6H7NS", "space_group": "Pc", "property": "effective masses", "method": {"name": "r²SCAN+rVV10 without spin–orbit coupling or phonons, as the bare bands' conductivity masses, averaged over each edge's carriers at 300 K", "program": "The DFT code and BoltzTraP2 26.3.1"}, "notes": ["A carrier's mass is the harmonic mean over directions.", "The distance to the next band is the least at one k-point, among the states within 0.1 eV of the edge.", "Values are capped at 50 mₑ. A heavier mass is only rough, and the interpolation's noise can make it far too light.", "Coordinates of k are in the reciprocal axes of the conventional cell.", "The remaining notes are on the crystal's structure and ground state.", "In a crystal of molecules, the gap in r²SCAN+rVV10 was typically 35 to 45% narrower than by G₀W₀ in our tests."], "caution": "Some of these results are doubtful; see the notes after them.", "structure": {"cell": {"a": 7.101, "b": 5.887, "c": 7.346, "beta": 105.24}, "sites": [["C", "2a", 0, 0.0612, 0], ["C", "2a", 0.0396, 0.4242, 0.8631], ["C", "2a", 0.1225, 0.2402, 0.9777], ["C", "2a", 0.7225, 0.2541, 0.8033], ["C", "2a", 0.8016, 0.068, 0.9135], ["C", "2a", 0.8405, 0.4321, 0.7766], ["H", "2a", 0.06, 0.0831, 0.5879], ["H", "2a", 0.1318, 0.4367, 0.3416], ["H", "2a", 0.458, 0.1159, 0.6493], ["H", "2a", 0.466, 0.4119, 0.6509], ["H", "2a", 0.4492, 0.2621, 0.8431], ["H", "2a", 0.7077, 0.0706, 0.4319], ["H", "2a", 0.779, 0.4231, 0.1898], ["N", "2a", 0.5124, 0.2629, 0.7263], ["S", "2a", 0.3732, 0.2348, 0.0926]], "relaxed_in": "r²SCAN+rVV10", "starting_structure": "a measured one from the Crystallography Open Database"}, "values": {"electron_mass_mₑ": 1.5, "electron_masses_by_direction_mₑ": {"along b": 0.87, "along c": 1.3, "normal to the bc plane": "over 50"}, "electron_density_of_states_mass_mₑ": 3.0, "effective_density_of_conduction_states_at_300_K_per_cm3": 1.3e+20, "conduction_bottom_at": "near k = (0.24, 0, 0)", "distance_to_the_next_conduction_band_eV": 0.66, "hole_mass_mₑ": 4.0, "hole_masses_by_direction_mₑ": {"at 10° from a": 1.8, "along b": 10, "at 10° from the normal to the ab plane": 11}, "hole_density_of_states_mass_mₑ": 5.9, "effective_density_of_valence_states_at_300_K_per_cm3": 3.6e+20, "valence_top_at": "zone-boundary point k = (0.5, 0, 0)", "distance_to_the_next_valence_band_eV": 0.0}, "ground_state": {"method": "r²SCAN+rVV10", "program": "dft", "energy_above_hull_meV_per_atom": 145, "magnetic_order": "none"}, "notes_on_the_results": {"notes": ["Electrons, whose edge lies at a point near k = (0.24, 0, 0): 0.87 mₑ along b, 1.29 along c and 57 normal to the bc plane, with a harmonic mean of 1.55. Their density-of-states mass, with all bands and valleys, is 3.02 mₑ. At the edge's own wavevector, the next band lies 0.99 eV higher. Among the states within 0.1 eV of the edge, that vertical distance falls to about 0.66 eV.", "The remaining notes are on the crystal's structure and ground state.", "Its volume ends 5% smaller than in the measured structure from which it began. The calculation leaves out thermal and zero-point expansion.", "Another structure of this formula, in space group P2_1/c, made of separate C₆H₇NS molecules whose atoms are bonded differently, lies 8 meV per atom below the crystal."], "on_the_method": {"known_error": "We have no test on crystals of molecules or on bands as narrow as its holes', whose masses depend strongly on the functional, and whose real carriers often hop as small polarons."}}, "run_times": {"this_property": ["r²SCAN+rVV10 single point with band energies, 5 runs (30 atoms, 36 k-points): from 13 s (bands at 63 k-points) to 25 s (bands at 320 k-points) on 16 vCPUs (AMD EPYC), summing to 99 s.", "BoltzTraP2, band interpolation and Boltzmann transport (30 atoms, 4 bands, 577 irreducible k-points): 5 s on 4 vCPUs (AMD EPYC).", "Together these used 27 vCPU-minutes."]}}